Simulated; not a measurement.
{"subject": "A step of wet etching: the Si–O bond of Si(OH)₃–OH, attacked in water by HF₂⁻, with 4 further water molecules", "context": "The molecule can be a dissolved product of etching. The etchant is met in buffered and dilute HF. Clusters and etchants are crossed systematically, so this needn't be a workable etch, and one step's rate isn't a film's etch rate.", "cluster_smiles": "O[Si:1](O)(O)[OH:2]", "etchant_smiles": "[F-:3].F", "numbered_atoms": "1 is the centre, 2 leaves it, and 3 or an atom like it attacks. Protons on N, O, S and halogens are free to move, so the names are of the starting forms.", "total_charge": -1, "method": {"search": "A learned potential (OrbMol-v2), with a correction for the solvent that we fitted to DFT, searched at random for the complexes, intermediates and saddles, with protons passing directly or by way of the other molecules. It kept only paths on which the named etchant breaks the named bond, though a water may bind the centre too, and which leave the cluster's other bonds whole. So an attack by another of the molecules, on another bond or on a capping group may be faster. Most of that search ran on a quicker network that we taught to copy the potential, which then refined the lowest. All structures are closed shells, so no path by way of radicals, or of the solid's own electrons and holes, was searched.", "structures_and_vibrations": "B3LYP-D4 in PySCF, in a C-PCM continuum of water with SMD's radii (but at least 2 Å for metals), then converged the lowest candidates, followed each saddle downhill to both its ends by relaxations in short steps, and gave the vibrations, by differences of its forces. Its basis is def2-SVP on H to F, and def2-TZVP on heavier atoms without the main groups' f functions, with diffuse functions on N, chalcogens and halogens. Every structure, vibration and energy here is from DFT or beyond. ", "energies": "Final energies are single points by PySCF, in the def2-TZVPD basis with density fitting, in SMD's continuum of water at 25 °C, with SMD18's radii for Br and I and at least 2 Å for each metal. Elements past Kr have def2's scalar-relativistic core potentials, and there is no other relativity, no spin–orbit coupling and no counterpoise correction. The second continuum is C-PCM, with 1.2 times the van der Waals radii (1.32 Å for H, and at least 2.4 Å for metals) and no surface tensions. The values in a vacuum are on the same structures. There most ions with two or more negative charges don't bind their last electrons, which only the basis holds in. CCSD(T) is a composite estimate of its basis limit in a vacuum, with ωB97M-V's solvation energy added: Hartree–Fock in quadruple zeta, MP2's correlation extrapolated from triple and quadruple zeta (both by PySCF), and Psi4's DLPNO-CCSD(T) less its local MP2 in triple zeta, with its normal cut-offs, but for a tight one on pairs and looser ones on triples. The bases are jun-cc-pV(n+d)Z for H, B to F and Al to Cl, cc-pwCVnZ for the d block, and aug-cc-pwCVnZ less its highest diffuse shell for the heavier p block, with core potentials from Cu on. The d block's outer cores and the heavier p block's d shells are correlated, and other cores are frozen. On 14 small reactions of ours, the local approximation was 0.014 eV (0.6% of their mean size) from canonical CCSD(T) on average, and at most 0.04 eV (3%), and bound every complex a little too weakly.", "charges_and_bond_orders": "Charges, Wiberg's bond orders (both in intrinsic atomic orbitals) and frontier levels are ωB97M-V's in SMD. Atoms are numbered by their lines in that point's own structure, and angles are in degrees.", "free_energies": "A free energy adds to each method's energy the zero-point and thermal terms of a rigid rotor and harmonic oscillator, with Grimme's free-rotor entropy for soft modes, at 1 mol/L. Each state is the lowest arrangement that was found for it, with no symmetry number or entropy of conformers, so values are for one bond. Changes of conformer and of hydrogen bonds, the moves of protons away from an intermediate's centre or within the reactants' and products' complexes, and a metal's uptake of water are all taken to be fast.", "barriers_and_rates": "The barrier is the largest rise in free energy along the path, from the separate reactants, their complex, or any intermediate that is reached before that rise's top. B3LYP-D4, with estimated thermal terms, judges which minima off the path are so reached. But where such a minimum seemed deep enough to raise the barrier, and its way in lay within about 30 kJ/mol of that top, ωB97M-V at 25 °C settles it for all methods. Every method's barrier is along the path that is lowest by ωB97M-V, which needn't be its own lowest. Rates are Eyring's, with no tunnelling or recrossing. The continuum is that of pure water at 25 °C at every temperature, which is a rough stand-in for a hot or concentrated bath, and its own entropy is counted in the energy. Bringing molecules together costs a gas's entropy here, so a barrier from the separate reactants probably grows too fast with temperature, by roughly 15 kJ/mol in 100 K, and these rates give no reliable activation energy."}, "known_errors": "These calculations missed their check against measurements, in every method. On 31 measured rates of molecules in water, ωB97M-V's barriers are 13 kJ/mol (17%) off on average, which is over a hundredfold in rate. It orders 49 of 53 clearly different pairs of molecules' rates rightly, but its differences are about as far off as the measured ones are large. Against 19 etch rates of Si, Ge and their compounds, each taken as one site's barrier, it's 27 kJ/mol (30%) off, and orders only 16 of 21 clear pairs rightly, so it doesn't predict selectivities. Its 22 activation energies are 30 kJ/mol (51%) too low on average. No molecule tested an oxidation, fluoride's attack on Si, or any bond of Si or Ge but Si–O, and nothing tested HfO₂, ZrO₂, a low-k film or any III–V compound but AlN. For Si–O bonds, ωB97M-V's barriers are 13 kJ/mol (19%) too high on average for four methylsiloxanes with H₃O⁺ and OH⁻, but 30 (30%) too low against six etch rates of silica. In our own tests, three new searches in place of the one, with an earlier and less thorough way of following them up, moved 102 barriers by 4 kJ/mol (6%) on average, 13 of them by over 10, and by at most 26. Converging and vibrating the structures again in a triple-zeta basis on every atom moved 21 smaller cases' barriers by 1.2 kJ/mol (1.4%) on average, and by at most 4. The forces leave out the grid's response. Adding it, on a finer grid, moved 34 structures' free energies by 0.3 kJ/mol on average (0.4% of a typical barrier), and by at most 3.", "separate_reactants": {"about": "The zero of every level is the cluster alone at 1 mol/L, and the etchant together with its waters at 1 mol/L, each in the continuum. The etchant's waters are arranged as in a further search, for forms with fewer hydrogen bonds, whose softer vibrations lower the free energy. ", "cluster": {"centre": "Si2", "centre's_charge": 1.97, "centre's_neighbours": [{"atoms": "Si2–O5", "group": "OH, which leaves", "length_ang": 1.635, "bond_order": 0.75, "charge": -0.92, "hydrogen_bonds_accepted": 0}, {"atoms": "Si2–O1", "group": "OH", "length_ang": 1.635, "bond_order": 0.75, "charge": -0.92, "hydrogen_bonds_accepted": 0, "angle_from_the_leaving_atom": 114}, {"atoms": "Si2–O3", "group": "OH", "length_ang": 1.635, "bond_order": 0.75, "charge": -0.92, "hydrogen_bonds_accepted": 0, "angle_from_the_leaving_atom": 101}, {"atoms": "Si2–O4", "group": "OH", "length_ang": 1.635, "bond_order": 0.75, "charge": -0.92, "hydrogen_bonds_accepted": 0, "angle_from_the_leaving_atom": 114}], "highest_filled_eV": -11.397, "lowest_empty_eV": 0.559}, "etchant_with_its_waters": {"molecules": "HF₂⁻ + 4 H₂O", "highest_filled_eV": -11.241, "imaginary_modes_counted_as_real_per_cm": ["29i", "7i"]}}, "mechanism": "associative: the centre takes a new group, and the bond breaks afterwards", "lowest_path_found": [{"point": "the reactants' complex", "molecules": "SiH₄O₄ + HF₂⁻ + 4 H₂O", "free_energy_at_25_C_kJ_per_mol": {"ωB97M-V": 14.9, "PBE0-D3(BJ)": 7.6, "r²SCAN-D4": 3.6, "LC-ωPBE-D3(BJ)": 19.2, "CCSD(T)": 19.9, "ωB97M-V in C-PCM": 5.3}, "energy_without_thermal_terms_by_ωB97M-V_kJ_per_mol": -65.6, "centre": "Si2", "centre's_charge": 1.93, "centre's_neighbours": [{"atoms": "Si2–O5", "group": "OH, which leaves", "length_ang": 1.633, "bond_order": 0.76, "charge": -0.94, "hydrogen_bonds_accepted": 0}, {"atoms": "Si2–O1", "group": "OH", "length_ang": 1.629, "bond_order": 0.77, "charge": -0.94, "hydrogen_bonds_accepted": 0, "angle_from_the_leaving_atom": 105}, {"atoms": "Si2–O3", "group": "OH", "length_ang": 1.652, "bond_order": 0.71, "charge": -0.92, "hydrogen_bonds_accepted": 1, "angle_from_the_leaving_atom": 113}, {"atoms": "Si2–O4", "group": "OH", "length_ang": 1.637, "bond_order": 0.76, "charge": -0.95, "hydrogen_bonds_accepted": 0, "angle_from_the_leaving_atom": 109}]}, {"point": "saddle 1", "what": "Between the two ends of its descents, Si2–F7 forms and H20 moves from F6 to O9.", "unstable_mode_per_cm": "188i", "that_mode_mostly_changes": ["Si2–F7"], "free_energy_at_25_C_kJ_per_mol": {"ωB97M-V": 56.8, "PBE0-D3(BJ)": 57.5, "r²SCAN-D4": 44.8, "LC-ωPBE-D3(BJ)": 64.3, "CCSD(T)": 67.5, "ωB97M-V in C-PCM": 58.0}, "energy_without_thermal_terms_by_ωB97M-V_kJ_per_mol": -28.0, "centre": "Si2", "centre's_charge": 1.91, "centre's_neighbours": [{"atoms": "Si2–O5", "group": "OH, which leaves", "length_ang": 1.66, "bond_order": 0.71, "charge": -0.89, "hydrogen_bonds_accepted": 1}, {"atoms": "Si2–O1", "group": "OH", "length_ang": 1.675, "bond_order": 0.67, "charge": -0.94, "hydrogen_bonds_accepted": 0, "angle_from_the_leaving_atom": 99}, {"atoms": "Si2–O3", "group": "OH", "length_ang": 1.663, "bond_order": 0.69, "charge": -0.88, "hydrogen_bonds_accepted": 1, "angle_from_the_leaving_atom": 118}, {"atoms": "Si2–O4", "group": "OH", "length_ang": 1.653, "bond_order": 0.74, "charge": -0.92, "hydrogen_bonds_accepted": 0, "angle_from_the_leaving_atom": 117}, {"atoms": "Si2–F7", "group": "F", "length_ang": 2.197, "bond_order": 0.22, "charge": -0.68, "hydrogen_bonds_accepted": 2, "angle_from_the_leaving_atom": 84}], "other_changing_bonds": [{"atoms": "F6–H20", "length_ang": 1.083, "bond_order": 0.47}, {"atoms": "O9–H20", "length_ang": 1.286, "bond_order": 0.36}]}, {"point": "intermediate 1", "what": "an adduct", "molecules": "SiH₄O₄F⁻ + HF + 4 H₂O", "free_energy_at_25_C_kJ_per_mol": {"ωB97M-V": 39.6, "PBE0-D3(BJ)": 37.5, "r²SCAN-D4": 30.1, "LC-ωPBE-D3(BJ)": 44.2, "CCSD(T)": 43.1, "ωB97M-V in C-PCM": 31.3}, "energy_without_thermal_terms_by_ωB97M-V_kJ_per_mol": -46.5, "centre": "Si2", "centre's_charge": 1.91, "centre's_neighbours": [{"atoms": "Si2–O5", "group": "OH, which leaves", "length_ang": 1.68, "bond_order": 0.7, "charge": -0.93, "hydrogen_bonds_accepted": 0}, {"atoms": "Si2–O1", "group": "OH", "length_ang": 1.755, "bond_order": 0.54, "charge": -0.86, "hydrogen_bonds_accepted": 2, "angle_from_the_leaving_atom": 91}, {"atoms": "Si2–O3", "group": "OH", "length_ang": 1.694, "bond_order": 0.66, "charge": -0.89, "hydrogen_bonds_accepted": 1, "angle_from_the_leaving_atom": 118}, {"atoms": "Si2–O4", "group": "OH", "length_ang": 1.685, "bond_order": 0.67, "charge": -0.89, "hydrogen_bonds_accepted": 1, "angle_from_the_leaving_atom": 122}, {"atoms": "Si2–F7", "group": "F", "length_ang": 1.756, "bond_order": 0.47, "charge": -0.67, "hydrogen_bonds_accepted": 0, "angle_from_the_leaving_atom": 90}]}, {"point": "saddle 2", "what": "Between the two ends of its descents, H15 moves from F7 to O5.", "unstable_mode_per_cm": "91i", "that_mode_mostly_changes": ["F7–H15", "O5–H15"], "free_energy_at_25_C_kJ_per_mol": {"ωB97M-V": 36.6, "PBE0-D3(BJ)": 37.6, "r²SCAN-D4": 26.0, "LC-ωPBE-D3(BJ)": 41.8, "CCSD(T)": 42.4, "ωB97M-V in C-PCM": 32.1}, "energy_without_thermal_terms_by_ωB97M-V_kJ_per_mol": -45.0, "note": "By ωB97M-V, with the thermal terms, it lies under a neighbouring minimum, and so is no barrier from that side.", "centre": "Si2", "centre's_charge": 1.91, "centre's_neighbours": [{"atoms": "Si2–O5", "group": "OH₂, which leaves", "length_ang": 1.828, "bond_order": 0.45, "charge": -0.77, "hydrogen_bonds_accepted": 1}, {"atoms": "Si2–O1", "group": "OH", "length_ang": 1.687, "bond_order": 0.66, "charge": -0.89, "hydrogen_bonds_accepted": 1, "angle_from_the_leaving_atom": 88}, {"atoms": "Si2–O3", "group": "OH", "length_ang": 1.66, "bond_order": 0.73, "charge": -0.94, "hydrogen_bonds_accepted": 0, "angle_from_the_leaving_atom": 92}, {"atoms": "Si2–O4", "group": "OH", "length_ang": 1.678, "bond_order": 0.7, "charge": -0.93, "hydrogen_bonds_accepted": 0, "angle_from_the_leaving_atom": 89}, {"atoms": "Si2–F6", "group": "F", "length_ang": 1.723, "bond_order": 0.49, "charge": -0.66, "hydrogen_bonds_accepted": 0, "angle_from_the_leaving_atom": 178}], "other_changing_bonds": [{"atoms": "O5–H15", "length_ang": 1.185, "bond_order": 0.45}, {"atoms": "F7–H15", "length_ang": 1.166, "bond_order": 0.38}]}, {"point": "intermediate 2", "what": "an adduct", "molecules": "SiH₅O₄F + F⁻ + 4 H₂O", "free_energy_at_25_C_kJ_per_mol": {"ωB97M-V": 27.7, "PBE0-D3(BJ)": 29.7, "r²SCAN-D4": 19.2, "LC-ωPBE-D3(BJ)": 34.4, "CCSD(T)": 31.2, "ωB97M-V in C-PCM": 26.1}, "energy_without_thermal_terms_by_ωB97M-V_kJ_per_mol": -61.5, "centre": "Si2", "centre's_charge": 1.92, "centre's_neighbours": [{"atoms": "Si2–O5", "group": "OH₂, which leaves", "length_ang": 1.886, "bond_order": 0.4, "charge": -0.73, "hydrogen_bonds_accepted": 0}, {"atoms": "Si2–O1", "group": "OH", "length_ang": 1.671, "bond_order": 0.7, "charge": -0.93, "hydrogen_bonds_accepted": 0, "angle_from_the_leaving_atom": 84}, {"atoms": "Si2–O3", "group": "OH", "length_ang": 1.652, "bond_order": 0.74, "charge": -0.94, "hydrogen_bonds_accepted": 0, "angle_from_the_leaving_atom": 93}, {"atoms": "Si2–O4", "group": "OH", "length_ang": 1.678, "bond_order": 0.68, "charge": -0.9, "hydrogen_bonds_accepted": 1, "angle_from_the_leaving_atom": 86}, {"atoms": "Si2–F6", "group": "F", "length_ang": 1.708, "bond_order": 0.5, "charge": -0.65, "hydrogen_bonds_accepted": 0, "angle_from_the_leaving_atom": 175}]}, {"point": "saddle 3", "what": "Between the two ends of its descents, Si2–O5 breaks.", "unstable_mode_per_cm": "105i", "that_mode_mostly_changes": ["Si2–O5"], "free_energy_at_25_C_kJ_per_mol": {"ωB97M-V": 30.0, "PBE0-D3(BJ)": 34.0, "r²SCAN-D4": 22.4, "LC-ωPBE-D3(BJ)": 40.5, "CCSD(T)": 34.5, "ωB97M-V in C-PCM": 25.2}, "energy_without_thermal_terms_by_ωB97M-V_kJ_per_mol": -52.5, "centre": "Si2", "centre's_charge": 1.94, "centre's_neighbours": [{"atoms": "Si2–O5", "group": "OH₂, which leaves", "length_ang": 2.309, "bond_order": 0.2, "charge": -0.76, "hydrogen_bonds_accepted": 0}, {"atoms": "Si2–O1", "group": "OH", "length_ang": 1.657, "bond_order": 0.72, "charge": -0.93, "hydrogen_bonds_accepted": 0, "angle_from_the_leaving_atom": 77}, {"atoms": "Si2–O3", "group": "OH", "length_ang": 1.632, "bond_order": 0.77, "charge": -0.94, "hydrogen_bonds_accepted": 0, "angle_from_the_leaving_atom": 87}, {"atoms": "Si2–O4", "group": "OH", "length_ang": 1.631, "bond_order": 0.77, "charge": -0.94, "hydrogen_bonds_accepted": 0, "angle_from_the_leaving_atom": 84}, {"atoms": "Si2–F6", "group": "F", "length_ang": 1.659, "bond_order": 0.55, "charge": -0.63, "hydrogen_bonds_accepted": 0, "angle_from_the_leaving_atom": 174}]}, {"point": "the products' complex", "molecules": "SiH₃O₃F + F⁻ + 5 H₂O", "free_energy_at_25_C_kJ_per_mol": {"ωB97M-V": 4.3, "PBE0-D3(BJ)": -4.6, "r²SCAN-D4": -10.2, "LC-ωPBE-D3(BJ)": 10.0, "CCSD(T)": 7.2, "ωB97M-V in C-PCM": -6.2}, "energy_without_thermal_terms_by_ωB97M-V_kJ_per_mol": -81.5, "centre": "Si2", "centre's_charge": 1.98, "centre's_neighbours": [{"atoms": "Si2–O5", "group": "OH₂, which leaves", "length_ang": 3.648, "bond_order": 0, "charge": -0.8, "hydrogen_bonds_accepted": 1}, {"atoms": "Si2–O1", "group": "OH", "length_ang": 1.615, "bond_order": 0.8, "charge": -0.96, "hydrogen_bonds_accepted": 0}, {"atoms": "Si2–O3", "group": "OH", "length_ang": 1.62, "bond_order": 0.79, "charge": -0.95, "hydrogen_bonds_accepted": 0}, {"atoms": "Si2–O4", "group": "OH", "length_ang": 1.63, "bond_order": 0.76, "charge": -0.93, "hydrogen_bonds_accepted": 1}, {"atoms": "Si2–F7", "group": "F", "length_ang": 1.616, "bond_order": 0.6, "charge": -0.6, "hydrogen_bonds_accepted": 0}]}], "barrier": {"at_25_C_kJ_per_mol": {"ωB97M-V": 56.8, "PBE0-D3(BJ)": 57.5, "r²SCAN-D4": 44.8, "LC-ωPBE-D3(BJ)": 64.3, "CCSD(T)": 67.5, "ωB97M-V in C-PCM": 58.0}, "range_over_the_methods_kJ_per_mol": 22.7, "that_range_as_percent_of_ωB97M-V's_barrier": 40, "by_ωB97M-V_it_runs": "from the separate reactants to saddle 1", "its_parts_by_ωB97M-V_kJ_per_mol": {"energy_in_a_vacuum": -90.2, "the_continuum": 62.2, "zero_point_energy": 19.1, "thermal_enthalpy": -9.2, "minus_T_times_entropy": 74.9}, "the_same_rise_by_the_structures'_B3LYP-D4_kJ_per_mol": 60.3}, "rates": [{"celsius": 25, "barrier_by_ωB97M-V_kJ_per_mol": 56.8, "log10_of_the_rate_per_second_with_1_mol_per_L_of_etchant": {"ωB97M-V": 2.8, "PBE0-D3(BJ)": 2.7, "r²SCAN-D4": 5.0, "LC-ωPBE-D3(BJ)": 1.5, "CCSD(T)": 1.0, "ωB97M-V in C-PCM": 2.6}, "log10_of_the_dilute_rate_constant_from_the_separate_reactants_by_ωB97M-V_L_per_mol_s": 2.8}, {"celsius": 80, "barrier_by_ωB97M-V_kJ_per_mol": 70.0, "log10_of_the_rate_per_second_with_1_mol_per_L_of_etchant": {"ωB97M-V": 2.5, "PBE0-D3(BJ)": 2.4, "r²SCAN-D4": 4.3, "LC-ωPBE-D3(BJ)": 1.4, "CCSD(T)": 0.9, "ωB97M-V in C-PCM": 2.3}}], "another_path": {"mechanism": "associative: the centre takes a new group, and the bond breaks afterwards", "points": ["the reactants' complex", {"point": "saddle 4", "what": "Between the two ends of its descents, Si2–F6 forms and H16 moves from F7 to O5.", "unstable_mode_per_cm": "199i", "that_mode_mostly_changes": ["Si2–F6"], "free_energy_at_25_C_kJ_per_mol": {"ωB97M-V": 65.3, "PBE0-D3(BJ)": 64.7, "r²SCAN-D4": 58.2, "LC-ωPBE-D3(BJ)": 70.9, "CCSD(T)": 71.7, "ωB97M-V in C-PCM": 56.2}, "energy_without_thermal_terms_by_ωB97M-V_kJ_per_mol": -9.9, "centre": "Si2", "centre's_charge": 1.92, "centre's_neighbours": [{"atoms": "Si2–O5", "group": "OH, which leaves", "length_ang": 1.681, "bond_order": 0.64, "charge": -0.86, "hydrogen_bonds_accepted": 1}, {"atoms": "Si2–O1", "group": "OH", "length_ang": 1.649, "bond_order": 0.73, "charge": -0.9, "hydrogen_bonds_accepted": 1, "angle_from_the_leaving_atom": 101}, {"atoms": "Si2–O3", "group": "OH", "length_ang": 1.653, "bond_order": 0.71, "charge": -0.89, "hydrogen_bonds_accepted": 1, "angle_from_the_leaving_atom": 98}, {"atoms": "Si2–O4", "group": "OH", "length_ang": 1.649, "bond_order": 0.74, "charge": -0.92, "hydrogen_bonds_accepted": 0, "angle_from_the_leaving_atom": 99}, {"atoms": "Si2–F6", "group": "F", "length_ang": 2.284, "bond_order": 0.2, "charge": -0.72, "hydrogen_bonds_accepted": 1, "angle_from_the_leaving_atom": 174}], "other_changing_bonds": [{"atoms": "O5–H16", "length_ang": 1.407, "bond_order": 0.26}, {"atoms": "F7–H16", "length_ang": 1.014, "bond_order": 0.55}], "other_imaginary_modes_counted_as_real_per_cm": ["2i"]}, "intermediate 2", "saddle 3", "the products' complex"], "barrier_at_25_C_kJ_per_mol": {"ωB97M-V": 65.3, "PBE0-D3(BJ)": 64.7, "r²SCAN-D4": 58.2, "LC-ωPBE-D3(BJ)": 70.9, "CCSD(T)": 71.7, "ωB97M-V in C-PCM": 56.2}}, "net_reaction": {"about": "That bond's reaction with the neutral reagent, between separate molecules in the continuum with no explicit water, each at 1 mol/L but for water, which is pure. Against eight measured equilibria, ωB97M-V's net reactions are 28 kJ/mol (109%) too favourable for the four in which HF replaces a borate's OH, and 6 (47%) off on average for the rest. Against the NBS tables (Wagman et al., J. Phys. Chem. Ref. Data 11, Suppl. 2, 1982), ωB97M-V in SMD hydrates a lone HF 14 kJ/mol (43%) too weakly, and a water 4 kJ/mol (16%) too strongly, which by itself makes the side with HF too high.", "smiles": "F + O[Si](O)(O)O >> O + O[Si](O)(O)F", "free_energy_at_25_C_kJ_per_mol": {"ωB97M-V": -34.2, "PBE0-D3(BJ)": -32.8, "r²SCAN-D4": -36.2, "LC-ωPBE-D3(BJ)": -33.0, "CCSD(T)": -35.1, "ωB97M-V in C-PCM": -31.8}, "energy_without_thermal_terms_by_ωB97M-V_kJ_per_mol": -40.0}, "other_saddles_or_held_points": {"about": "These are the structures' own B3LYP-D4 energies, with no thermal terms, above the reactants' complex. None is on the paths above.", "list": [{"between": ["intermediate 1", "an adduct"], "is_a_saddle": true, "energy_kJ_per_mol": 42.6, "changing_bonds_ang": ["O–H 1.22", "F–H 1.38", "O–H 1.05", "O–H 1.20"]}, {"between": ["the reactants' complex", "an adduct"], "is_a_saddle": true, "energy_kJ_per_mol": 62.0, "changing_bonds_ang": ["Si–F 2.29", "O–H 1.40", "F–H 1.02"]}]}, "starts_in_the_search": 9428, "series": ["Si–OH, with OH or OSiH₃ on the centre, in which what changes is the number of OSiH₃ groups on the centre", "Si–OH, with OH or F on the centre, in which what changes is the number of F groups on the centre", "Si(OH)₃ bound to a precursor's leftover group, in which what changes is the group that leaves", "Si–OH, with OH or CH₃ on the centre, in which what changes is the number of CH₃ groups on the centre", "Si(OH)₃–OH with each etchant"], "structures_ang": {"the separate cluster": ["O -0.570 -1.533 0.011", "Si 0.000 -0.001 0.001", "O -1.111 1.107 -0.460", "O 1.263 -0.134 -1.029", "O 0.416 0.558 1.480", "H -1.345 -1.737 0.555", "H -1.536 1.007 -1.324", "H 1.793 0.654 -1.218", "H 1.091 0.079 1.984"], "the reactants' complex": ["O -0.216 -2.596 0.795", "Si 0.404 -1.448 -0.181", "O 0.854 -0.169 0.761", "O -0.655 -0.929 -1.317", "O 1.675 -2.154 -0.924", "F 0.211 2.969 -1.489", "F 1.971 1.690 -0.702", "O -1.932 1.394 -0.768", "O -1.409 0.880 1.948", "O 2.995 -0.202 -2.288", "O -2.316 -1.709 2.275", "H -0.997 -2.343 1.353", "H 1.293 0.581 0.277", "H -1.162 -0.092 -1.135", "H 2.204 -1.541 -1.497", "H 1.021 2.398 -1.141", "H -1.236 2.032 -1.033", "H -1.877 1.364 0.212", "H -1.285 1.523 2.663", "H -0.504 0.605 1.665", "H 2.664 -0.076 -3.190", "H 2.655 0.574 -1.779", "H -2.271 -2.002 3.198", "H -2.088 -0.749 2.298"], "saddle 1": ["O -0.387 2.777 -1.221", "Si 0.036 1.166 -1.406", "O -1.498 0.590 -1.119", "O 0.610 1.179 -2.956", "O 1.163 1.047 -0.194", "F 0.753 -1.787 2.261", "F 0.407 -0.984 -1.665", "O -2.417 0.742 1.494", "O 0.138 0.499 2.275", "O -0.805 -2.677 0.065", "O 2.438 -1.430 -0.031", "H 0.350 3.403 -1.218", "H -1.569 -0.364 -1.275", "H 0.886 0.295 -3.244", "H 0.549 0.839 1.439", "H 1.742 -1.510 -0.725", "H -2.191 0.757 0.534", "H -2.801 1.613 1.677", "H -0.843 0.585 2.104", "H 0.453 -0.747 2.293", "H -0.331 -2.451 0.887", "H -0.383 -2.097 -0.609", "H 1.979 -1.680 0.794", "H 1.721 0.236 -0.161"], "intermediate 1": ["O -0.486 -0.358 -1.055", "Si -1.308 1.049 -0.405", "O -2.303 0.080 0.566", "O 0.170 1.579 0.204", "O -1.856 1.475 -1.934", "F 2.936 -1.312 1.247", "F -2.073 2.479 0.268", "O 1.792 0.051 -2.602", "O 2.851 1.070 -0.171", "O -1.245 -1.700 2.359", "O 0.768 -2.024 0.584", "H 0.359 -1.382 -0.070", "H -2.956 0.597 1.061", "H 0.095 2.411 0.693", "H -2.410 2.269 -1.933", "H -1.685 -1.078 1.727", "H 2.347 0.406 -1.875", "H 0.934 -0.101 -2.145", "H 3.005 0.257 0.351", "H 1.896 1.266 -0.020", "H -1.840 -2.463 2.421", "H 1.960 -1.624 0.966", "H -1.070 -0.929 -1.574", "H 0.119 -2.018 1.336"], "saddle 2": ["O -1.631 0.746 -0.789", "Si -0.678 -0.443 -1.514", "O 0.717 -0.017 -2.307", "O -1.120 -2.055 -1.369", "O 0.210 -0.590 0.077", "F -1.566 -0.287 -2.982", "F 2.119 -1.951 0.232", "O 3.190 0.270 -0.909", "O -1.886 1.666 1.753", "O 1.514 1.777 0.837", "O -1.259 -0.944 2.318", "H -2.315 1.100 -1.377", "H 1.547 0.084 -1.796", "H -1.669 -2.366 -2.103", "H 1.151 -1.305 0.154", "H -1.579 -0.009 2.275", "H 3.007 -0.592 -0.473", "H 2.813 0.923 -0.283", "H -1.105 2.201 1.961", "H -1.766 1.404 0.805", "H 0.967 0.980 0.648", "H 1.758 1.692 1.770", "H -2.053 -1.489 2.209", "H -0.365 -0.795 0.863"], "intermediate 2": ["O 1.701 -1.330 -2.062", "Si 0.755 0.043 -1.956", "O 1.282 1.336 -1.073", "O -0.809 0.065 -2.566", "O 0.002 -0.814 -0.454", "F 1.404 0.695 -3.395", "F -1.621 0.231 1.195", "O 1.477 -1.906 1.433", "O -2.923 1.103 -0.989", "O -0.630 -1.334 3.072", "O 0.436 1.831 1.504", "H 2.327 -1.305 -2.800", "H 0.998 1.438 -0.135", "H -0.864 0.471 -3.443", "H 0.647 -1.240 0.189", "H -0.695 -0.366 0.126", "H 0.810 -1.717 2.143", "H 2.252 -1.369 1.660", "H -2.247 0.763 -1.612", "H -2.557 0.837 -0.115", "H -0.434 -0.786 3.847", "H -1.067 -0.723 2.424", "H 0.166 2.761 1.541", "H -0.410 1.315 1.465"], "saddle 3": ["O 1.555 -1.145 -2.436", "Si 0.974 0.389 -2.204", "O 1.661 1.282 -1.024", "O -0.551 0.733 -2.672", "O -0.055 -0.802 -0.515", "F 1.747 1.097 -3.490", "F -1.655 0.471 1.204", "O 1.526 -1.832 1.505", "O -2.780 0.821 -1.124", "O -0.587 -1.032 3.078", "O 0.504 1.936 1.329", "H 2.186 -1.217 -3.169", "H 1.222 1.418 -0.146", "H -1.328 0.665 -2.063", "H 0.607 -1.203 0.097", "H -0.669 -0.321 0.090", "H 0.822 -1.572 2.151", "H 2.282 -1.263 1.714", "H -3.391 0.086 -1.281", "H -2.458 0.698 -0.192", "H -1.077 -0.491 2.404", "H -1.185 -1.759 3.307", "H 1.001 1.611 2.095", "H -0.350 1.427 1.342"], "the products' complex": ["O -1.750 0.879 1.037", "Si -0.366 1.503 1.586", "O 0.486 0.573 2.603", "O 0.603 2.055 0.397", "O 1.687 -1.511 1.494", "F -1.759 -1.148 -0.440", "F -0.827 2.757 2.495", "O 2.181 -0.037 -0.808", "O -0.347 2.307 -2.064", "O -0.509 -3.029 0.831", "O -0.154 -0.399 -2.290", "H -1.753 0.057 0.440", "H 0.958 -0.230 2.225", "H 0.199 2.240 -0.501", "H 1.935 -1.094 0.634", "H 0.930 -2.110 1.274", "H 1.440 -0.268 -1.414", "H 1.850 0.770 -0.365", "H -1.276 2.581 -2.119", "H -1.030 -3.254 1.616", "H -0.809 -0.747 -1.614", "H -1.038 -2.328 0.356", "H -0.303 -0.902 -3.104", "H -0.349 1.336 -2.266"], "saddle 4": ["O 1.016 0.222 -0.038", "Si -0.260 -0.618 0.584", "O -0.800 -0.163 2.078", "O -0.382 -2.200 0.133", "O -1.525 0.025 -0.316", "F 1.295 -1.578 1.953", "F -2.822 2.045 -0.004", "O -1.388 -0.374 -2.951", "O 3.420 -0.463 1.143", "O 1.213 0.444 -2.781", "O -1.734 2.438 2.592", "H 1.922 0.036 0.307", "H -0.189 -0.491 2.760", "H 0.285 -2.736 0.592", "H -1.523 -0.173 -1.295", "H -2.271 1.202 -0.120", "H -1.411 -1.309 -3.204", "H -0.439 -0.103 -3.036", "H 2.705 -1.022 1.569", "H 3.935 -1.075 0.597", "H 1.331 1.375 -3.022", "H 1.195 0.433 -1.794", "H -2.212 2.548 1.750", "H -1.363 1.534 2.503"]}, "run_times": ["search by a learned potential (OrbMol-v2) plus a model of solvation (24 atoms): 820 s on 32 vCPUs (AMD EPYC).", "convergence of saddles, with the descents to their ends, by B3LYP-D4 in C-PCM water, in PySCF, 6 runs (24 atoms): 332 to 578 s each on 8 vCPUs (AMD EPYC, Intel Xeon).", "relaxation of the lowest candidates by B3LYP-D4 in C-PCM water, in PySCF, 4 runs (24 atoms): 231 to 425 s each on 8 vCPUs (AMD EPYC).", "vibrations by B3LYP-D4 in C-PCM water, in PySCF, 8 runs (24 atoms): 528 to 796 s each on 16 vCPUs (AMD EPYC, Intel Xeon).", "def2-TZVPD single points in PySCF, in four functionals in SMD water, and in ωB97M-V also in C-PCM and a vacuum, 14 runs (2 to 24 atoms): 11 to 994 s each on 4 vCPUs (AMD EPYC, Intel Xeon).", "search by a learned potential (OrbMol-v2) plus a model of solvation, 4 runs (2 to 9 atoms): 10 to 208 s each on 4 vCPUs (AMD EPYC).", "relaxation of the lowest candidates by B3LYP-D4 in C-PCM water, in PySCF, 5 runs (2 to 15 atoms): 12 to 178 s each on 4 vCPUs (AMD EPYC, Intel Xeon).", "vibrations by B3LYP-D4 in C-PCM water, in PySCF, 5 runs (2 to 15 atoms): 7 to 337 s each on 4 vCPUs (AMD EPYC).", "search by a learned potential (OrbMol-v2) plus a model of solvation (15 atoms): 422 s on 16 vCPUs (AMD EPYC)."]}